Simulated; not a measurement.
{"formula": "Pd5PtAu6", "space_group": "Immm", "property": "electric field gradients and quadrupole couplings", "method": {"name": "r²SCAN", "program": "our DFT code", "known_error": "These runs use's own PAW data, which differ from the ground state's."}, "notes": ["The gradients are for atoms at rest. Vzz is the tensor's principal value of largest size. A coupling is the size of eQVzz/h, for the isotope's tabulated quadrupole moment Q (Stone, IAEA, INDC(NDS)-0833, 2021). A site's number counts its element's sites in the structure's order.", "Spin–orbit coupling is left out, which can move the gradients at and beside Pt and Au. In our tests it moved some heavy elements' by next to nothing, and Bi's in Bi₂Se₃ by over half.", "We haven't compared a gradient at Pt with measurement, so the known error doesn't cover it."], "caution": "Some of these results are doubtful; see the notes after them.", "values": {"sites": {"Pd1": {"Vzz_1e21_V_per_m2": -1.97, "asymmetry": 0.07, "isotope": "105Pd", "quadrupole_coupling_size_MHz": 31.4, "highest_NQR_line_MHz": 9.42}, "Pd2": {"Vzz_1e21_V_per_m2": -3.15, "asymmetry": 0.01, "isotope": "105Pd", "quadrupole_coupling_size_MHz": 50.2, "highest_NQR_line_MHz": 15.1}, "Pd3": {"Vzz_1e21_V_per_m2": -2.68, "asymmetry": 0.04, "isotope": "105Pd", "quadrupole_coupling_size_MHz": 42.7, "highest_NQR_line_MHz": 12.8}, "Pt": {"Vzz_1e21_V_per_m2": -6.61, "asymmetry": 0.01}, "Au1": {"Vzz_1e21_V_per_m2": 1.95, "asymmetry": 0.84, "Vzz_axis": "along c", "isotope": "197Au", "quadrupole_coupling_size_MHz": 25.9, "highest_NQR_line_MHz": 14.4}, "Au2": {"Vzz_1e21_V_per_m2": -1.5, "asymmetry": 0.48, "Vzz_axis": "at 72° to its shortest bond (to Au)", "isotope": "197Au", "quadrupole_coupling_size_MHz": 19.9, "highest_NQR_line_MHz": 10.3}}}, "structure": {"cell": {"a": 4.01, "b": 8.055, "c": 12.021}, "sites": [["Pd", "2a", 0, 0, 0], ["Pd", "4i", 0, 0, 0.3348], ["Pd", "4j", 0.5, 0, 0.1677], ["Pt", "2d", 0.5, 0, 0.5], ["Au", "4h", 0, 0.2521, 0.5], ["Au", "8l", 0, 0.249, 0.1669]], "relaxed_in": "r²SCAN", "starting_structure": "a calculated one from the Alexandria database"}, "ground_state": {"method": "r²SCAN", "program": "our DFT code", "energy_above_hull_meV_per_atom": 34, "magnetic_order": "none"}, "notes_on_the_results": {"notes": ["At Au1, a coarser mesh of k-points changes the gradient by 12%.", "At Au2, a coarser mesh of k-points changes the gradient by 14%.", "By Löwdin's projections in our DFT code, Au1's d orbitals hold 9.72 electrons, and dxy + dx²−y² − (dxz + dyz)/2 − dz² is 0.00, with z along the axis of Vzz; Au2's d orbitals hold 9.72 electrons, and dxy + dx²−y² − (dxz + dyz)/2 − dz² is 0.00, with z along the axis of Vzz. These counts move charge from anions to cations, so they compare only between sites with like neighbours, and to about 0.03 electron. A positive imbalance makes Vzz more positive, but uneven p orbitals, which aren't counted, often outweigh it.", "The gradient at Pd1, Pd2, Pd3 and Pt is what is left of large parts that cancel. In our repeats of gradients over 0.3 × 10²¹ V/m² that passed our other checks, our DFT code's and VASP's sizes differed by over a quarter at 3 of 36 sites of Pd.", "The gradient at Au1 and Au2 is less sure than the known error says. Those of linear gold(I) were 11 to 38% too small, and those of square-planar gold(III) up to 1.9 mm/s off, most of all where the measured one is near zero.", "At Pd1, Pd2, Pd3 and Pt, a coarser mesh of k-points may change the gradient by up to a quarter, or by 0.04 × 10²¹ V/m² where it is small.", "Where the asymmetry is near 1, Vzz's sign and axis say little."]}, "run_times": {"this_property": ["Our DFT code, r²SCAN single point with electric field gradients (12 atoms, 1,080 k-points): 58 s on 4 vCPUs (Intel Xeon).", "Our DFT code, r²SCAN single point with electric field gradients on a coarser k-mesh as a check (12 atoms, 432 k-points): 36 s on 4 vCPUs (Intel Xeon).", "Our DFT code, r²SCAN single point (12 atoms, 432 k-points): 72 s on 4 vCPUs (Intel Xeon).", "Together these used 11 vCPU-minutes."]}}